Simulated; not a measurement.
{"material": "amorphous Hf₀.₇Ga₀.₃O₁.₈₅ on monolayer MoS₂", "family": "amorphous insulators on monolayer channels", "design": {"channel": "MoS2", "host": "Hf", "guest": "Ga", "share": 0.3, "nitrogen": 0}, "what": "band alignment of amorphous Hf₀.₇Ga₀.₃O₁.₈₅ and monolayer MoS₂, as the mean of 16 stacks", "method": "A stack is periodic, with one perfect trigonal prismatic sheet of 12 formula units between the two faces of a film of the insulator. The film was melted and quenched alone by the learned potential PET-MAD, with every mass set to 25 u, and four hydrogens on each face, which extra anions balance (two H₂O in an oxide). Restraints kept it within 21 Å, the anions apart, and each hydrogen on an anion near its face. That potential, with D3's dispersion, laid the sheet on the film and set the stack's height. Then r²SCAN+rVV10 relaxed its atoms for up to about eight steps at Γ, and r²SCAN at one other k-point lined up the sheet and the film's middle by the potentials at their atoms. The insulator's edges are medians over 6 cells of the glass alone, which PET-MAD quenched and r²SCAN relaxed. They are from PBE0 with 1/ε∞ of exact exchange, in one snapshot of PET-MAD's zero-point and 300 K vibrations. The sheet is cut from the 2H crystal, as r²SCAN+rVV10 relaxes that. Its edges are the free sheet's in HSE06, each moved as spin–orbit coupling moves r²SCAN's. The code is our DFT code, but for the crystal, the spin–orbit shifts and the glass's ε∞, which are VASP's. The optical permittivity is from r²SCAN in VASP.", "check_against_measurements": {"summary": "This method failed its check, against 20 barriers for holes by photoemission on MoS₂ and WS₂ of one or more layers. A change of insulator was 1.31 eV off (root mean square), where 0.5 was allowed and predicting no change gives 1.28. The values were 1.0 eV off, and the worst, one each of TiO₂ and ZnO, 2.5 eV. Three changes of channel on silica were 0.95 eV off, against 0.57. Six conduction edges by internal photoemission were from 0.4 eV too low to 1.4 eV too high. These figures are from before hydrogen was tethered to the anions in the melt. The channel's gap, which the barrier for electrons subtracts, is unchecked, as are the density, the permittivity and the bonds.", "properties": {}}, "caveats": ["The barriers rest on the dipoles of the film's faces, which the potential and the assumed amount of hydrogen set, and the standard errors leave that out. The potential feels no long-range field, and nothing keeps a film unpolarised. So a stack's barriers are for the film's middle, between faces whose own can differ by 2 eV. An insulator that is grown on a sheet may meet it quite differently, and its screening of the sheet's gap isn't included.", "A stack has a gap if r²SCAN gives it over 0.3 eV at its one k-point. The others are averaged in, and the mean is unsound if they are the majority.", "By our own rule, a cell is partly crystallised if its cations' strongest Bragg peak is over half a perfect crystal's. Glassy ones have 0.15 to 0.4 of it, and some lie between.", "The hybrid's gaps of these glasses can miss those of real films by about 2 eV either way. Silica's is 9.9 eV against a measured 8.9 (Afanas'ev and Stesmans, 2000).", "The quick quench leaves defects in some films, such as molecules of water, or silicon with under four anions."], "against_photoemission": "This very pair wasn't compared. In the check's HfO₂ on multilayer MoS₂, the barrier for holes is 0.19 eV above the median of 2 series of measurements (whose values span 0.2 eV). This design may miss by another amount.", "percent_of_stacks_with_a_gap": 100.0, "channel_gap_ev": 2.088, "values": {"electron_barrier_ev": 1.877, "hole_barrier_ev": 2.002, "insulator_gap_ev": 5.968, "density_g_cm3": 7.637, "optical_permittivity": 3.803}, "standard_errors_of_sampling": {"electron_barrier_ev": 0.097, "hole_barrier_ev": 0.099, "insulator_gap_ev": 0.044, "density_g_cm3": 0.158, "optical_permittivity": 0.073}, "standard_deviation_between_stacks_ev": 0.309, "with_the_glass_edges_from": {"r2scan": {"electron_barrier_ev": 1.181, "hole_barrier_ev": 0.975}, "hse06": {"electron_barrier_ev": 1.547, "hole_barrier_ev": 1.695}, "dielectric_dependent_pbe0_at_rest": {"electron_barrier_ev": 1.937, "hole_barrier_ev": 2.167}}, "partly_crystallised_but_counted_with_the_rest": {"stacks": "0 of 16", "cells_of_the_glass": "0 of 6"}, "estimate_for_four_sheets": {"how": "No such stack was calculated. Four free sheets' edges are placed by the potentials at their outermost sheet's atoms, in the monolayer's line-up. They are from a 6×6 k-mesh, which can widen the gap by about 0.1 eV.", "electron_barrier_ev": 1.885, "hole_barrier_ev": 2.542, "channel_gap_ev": 1.541}, "definitions": "The barrier for holes is the channel's valence edge less the insulator's, and that for electrons is the insulator's conduction edge less the channel's. By our own rule, the glass's valence edge passes over one filled level for every 20 anions, which in oxides usually puts it 0.2 to 0.7 eV under the highest, and with nitrogen can put it further. Its conduction edge passes over up to as many empty levels that are spread over fewer than ten atoms.", "run_times": ["r²SCAN and HSE06 on the channel in our DFT code, 2 runs (3 to 12 atoms): 8 to 30 s each on 16 vCPUs (AMD EPYC, Intel Xeon).", "melt, quench and vibrations of the glass with PET-MAD, 6 runs (114 atoms): 1,248 to 3,515 s each on 4 vCPUs (AMD EPYC, Intel Xeon).", "r²SCAN relaxation of the glass in our DFT code, 6 runs (114 atoms): 141 to 385 s each on 16 vCPUs (AMD EPYC).", "levels of the glass in our DFT code, once with HSE06 and twice with dielectric-dependent PBE0, 6 runs (114 atoms): 635 to 1,113 s each on 16 vCPUs (AMD EPYC, Intel Xeon).", "melt and quench of the film with PET-MAD, 16 runs (126 atoms): 1,435 to 2,856 s each on 4 vCPUs (AMD EPYC, Intel Xeon).", "relaxation of the sheet on the film with PET-MAD and D3, 16 runs (162 atoms): 470 to 765 s each on 4 vCPUs (AMD EPYC).", "r²SCAN+rVV10 relaxation of the stack in our DFT code, 16 runs (162 atoms): 79 to 251 s each on 16 vCPUs (AMD EPYC, Intel Xeon)."]}